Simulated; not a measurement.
{"formula": "Sr2InIrO6", "space_group": "C2/m", "property": "band gap and magnetic moments under pressure", "method": {"name": "r²SCAN, from cells of slightly less and more volume with the shape and atoms relaxed, at 0 K", "program": "dft", "known_error": "In our tests of r²SCAN on nine mostly stiff crystals without moments, the gap's dE/d ln V was on average 1.0 eV from the measured one and its dE/dP 7 meV per GPa, though a soft crystal's error per GPa can be many times that, and those tests say nothing of a magnet's slopes."}, "notes": ["The slopes leave out spin–orbit coupling, which can change them.", "The remaining notes are on the crystal's structure and ground state.", "The magnetic orders were compared without spin–orbit coupling, which is strong on Ir, and can change which is lowest.", "r²SCAN can choose the wrong magnetic order, or give one to a crystal that really has none."], "caution": "Some of these results are doubtful; see the notes after them.", "structure": {"cell": {"a": 9.835, "b": 5.653, "c": 5.772, "beta": 125.06}, "sites": [["Sr", "4i", 0.2481, 0, 0.7414], ["In", "2a", 0, 0, 0], ["Ir", "2d", 0, 0.5, 0.5], ["O", "4i", 0.2595, 0, 0.1804], ["O", "8j", 0.044, 0.2583, 0.3083]], "relaxed_in": "r²SCAN", "starting_structure": "a calculated one, made by putting other elements into a structure from the Materials Project or the Crystallography Open Database and relaxing it with the learned potential PET-OMat"}, "values": {"gap_slope_with_pressure_meV_per_GPa": -7.9, "gap_slope_with_log_volume_eV": 1.24, "least_direct_gap_slope_with_log_volume_eV": 0.79, "log_moment_slope_with_log_volume": 0.25, "hydrostatic_bulk_modulus_GPa": 157}, "ground_state": {"method": "r²SCAN", "program": "dft", "energy_above_hull_meV_per_atom": 11, "band_gap_eV": 0.18, "band_gap_with_spin_orbit_eV": 0.2, "magnetic_order": "antiferromagnetic"}, "notes_on_the_results": {"notes": ["With 1% less and more volume (steps of 0.01 in ln V), and the shape and atoms relaxed, in the same magnetic order, the pressure changes by +1.61 and −1.53 GPa, which is a bulk modulus of 157 GPa. Each 1% of volume changes a by 0.33%, b by 0.41% and c by 0.23%, and the angles too.", "The r²SCAN gap changes by −12 meV when squeezed and by +13 meV when stretched, so dE/d ln V is 1.24 eV and dE/dP is −7.9 meV per GPa.", "The least direct gap changes by −7 meV when squeezed and by +9 meV when stretched, so its dE/d ln V is 0.79 eV and its dE/dP is −5.0 meV per GPa.", "The integral of the spin density's size, which is 0.20 μB per atom, changes by −0.25% when squeezed and by +0.25% when stretched, so d ln m/d ln V is 0.25.", "A slope of under 1 eV in the volume is within the method's error, so even its sign is unsure.", "The remaining notes are on the crystal's structure and ground state.", "In its magnetic order, a distortion strains the crystal by up to 0.6% and shifts atoms by up to 0.04 Å, which is averaged out in the structure that is given.", "The ground state's band edges weren't searched for again with spin–orbit coupling, so its gap with that may be too wide.", "Without a U, the gap in r²SCAN of a compound with moments on an open d shell can be several times too narrow.", "By the formula's charges, its Ir has four 5d electrons, and in an octahedron spin–orbit coupling usually leaves such an ion with no moment (J = 0). So the real crystal may well have no moments on Ir, and no order of them. In our tests K₂OsBr₆ and Ba₂YIrO₆ kept their moments even with the coupling, though both are really non-magnetic (Warzanowski et al., doi:10.1103/PhysRevB.108.125120, 2023; and Hammerath et al., arXiv:1707.06027, 2017)."]}, "run_times": {"this_property": ["r²SCAN relaxation in a fixed cell, 9 runs (40 atoms, 84 k-points, spin-polarised): from 75 s (1 step) to 3.6 min (6 steps) on 16 vCPUs, summing to 21 min.", "r²SCAN single point with band energies, 3 runs (40 atoms, 84 k-points, bands at 171 k-points, spin-polarised): 1.9 to 2.6 min each on 16 vCPUs (AMD EPYC), summing to 7.2 min.", "Together these used 7.4 vCPU-hours."]}}